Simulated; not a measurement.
{"formula": "TlPbI3", "space_group": "Cmcm", "property": "the band gap in LAK, TASK, mTASK or HLE17, semilocal stand-ins for a hybrid", "method": {"name": "a meta-GGA made for gaps, starting from the crystal as relaxed in r²SCAN+rVV10", "program": "VASP 6.6.1", "settings": {"functional": "HLE17"}, "run_in": "HLE17", "in_general": "Each meta-GGA is self-consistent on the ground state's structure and magnetic order, without spin–orbit coupling. In our tests against measured gaps, mean errors for s–p semiconductors and wide-gap insulators were: TASK +0.1 and −0.5 eV, mTASK +0.4 and +0.5, LAK −0.2 and −2.4, HLE17 −0.3 and −1.7, and r²SCAN −0.6 and −2.5. All were low for oxides with empty d shells, and TASK averaged −0.7 in oxides and fluorides. VASP gives the levels, and our own scripts find the band edges. Any check in GPAW calls Libxc through a wrapper of our own for LAK and HLE17, and makes some of its PAW files afresh.", "caveats": ["HLE17's authors scaled its exchange and correlation empirically, partly to match semiconductors' measured band gaps, and this crystal may have been among those used."]}, "values": {"band_gap_in_HLE17_in_eV": 2.86, "excess_of_the_least_direct_gap_over_the_band_gap_in_HLE17_in_eV": 0}, "structure": {"cell": {"a": 4.617, "b": 14.915, "c": 11.796}, "sites": [["Tl", "4c", 0, 0.2473, 0.25], ["Pb", "4a", 0, 0, 0], ["I", "4c", 0, 0.919, 0.25], ["I", "8f", 0, 0.356, 0.5583]], "relaxed_in": "r²SCAN+rVV10", "starting_structure": "a measured one from the Crystallography Open Database"}, "notes_on_the_results": {"notes": ["Band gap in HLE17, by VASP, on the structure that r²SCAN+rVV10 gave: 2.86 eV, direct, at the zone-boundary point k = (0, 1, 0). Here k is in the reciprocal axes of the conventional cell.", "Band gap in r²SCAN+rVV10 itself, by our DFT code in the ground state: 2.44 eV, direct, at the zone-boundary point k = (0, 1, 0)."]}, "run_times": {"this_calculation": ["VASP, HLE17 ground state and band-edge search (10 atoms, 24 k-points): 3.6 min on 16 vCPUs (Intel Xeon)."]}}